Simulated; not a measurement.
{"formula": "BaCa2Sb2", "space_group": "P-3m1", "property": "Seebeck coefficient against doping and temperature", "of": {"carriers": "holes"}, "method": {"name": "Boltzmann equation at a constant relaxation time, on r²SCAN's bands with spin–orbit coupling and without rVV10", "program": "The DFT code and BoltzTraP2 26.3.1", "known_error": "In our only tests with gaps over 1 eV in r²SCAN, on three oxides and TiCoSb, whose gaps reach 2.2 eV, it fell short of all 14 measured coefficients, typically by a third. Our checks add no k-points between the lines that a note describes, so a value can occasionally be off by several times what they show, above all where many bands cross near an edge, as in a supercell."}, "notes": ["Each mass is that of one parabolic band with as many holes and the same conductivity or Seebeck coefficient.", "The values without an axis are for grains of all orientations side by side.", "While one sign of carrier conducts, the coefficient depends on how the relaxation time changes with energy, and not on its length. The second set of values has scattering in proportion to the density of states, which in doped crystals missed measurements by more, nearly always falling short, and sometimes had the wrong sign.", "Doping only moves the Fermi level in the static crystal's bands, which is crude at 10²¹ per cm³. Phonon drag and polarons are left out, and whether the crystal can be so doped or so heated isn't calculated.", "The remaining notes are on the crystal's structure and ground state.", "The gap in r²SCAN+rVV10 is typically 20 to 30% too narrow, by our tests."], "caution": "Some of these results are doubtful; see the notes after them.", "values": {"net_doping_per_cm3": [1e+18, 1e+19, 1e+20, 1e+21], "seebeck_coefficient_microvolt_per_K": {"300 K": [508, 314, 153, 78], "600 K": [662, 465, 278, 136], "900 K": [732, 544, 349, 174]}, "seebeck_coefficient_with_scattering_by_density_of_states_microvolt_per_K": {"300 K": [423, 229, 61, -11], "600 K": [546, 349, 160, 25], "900 K": [613, 429, 234, 70]}, "seebeck_coefficient_by_axis_microvolt_per_K": {"a": {"300 K": [548, 355, 199, 98], "600 K": [711, 513, 323, 158], "900 K": [761, 575, 379, 192]}, "c": {"300 K": [487, 292, 121, 33], "600 K": [611, 413, 225, 86], "900 K": [685, 492, 298, 131]}}, "conductivity_over_relaxation_time_1e18_per_ohm_m_s": {"300 K": [0.028, 0.27, 2.2, 11], "600 K": [0.015, 0.15, 1.4, 9.8], "900 K": [0.01, 0.1, 0.99, 8.1]}, "conductivity_over_relaxation_time_by_axis_1e18_per_ohm_m_s": {"a": {"300 K": [0.014, 0.14, 1.3, 12], "600 K": [0.012, 0.12, 1.1, 10], "900 K": [0.0096, 0.095, 0.94, 8.5]}, "c": {"300 K": [0.054, 0.52, 3.9, 11], "600 K": [0.022, 0.22, 1.9, 9.1], "900 K": [0.012, 0.12, 1.1, 7.1]}}, "undoped_seebeck_coefficient_microvolt_per_K": {"600 K": -679, "900 K": -573}, "undoped_seebeck_coefficient_with_scattering_by_density_of_states_microvolt_per_K": {"600 K": -716, "900 K": -654}, "undoped_seebeck_coefficient_by_axis_microvolt_per_K": {"a": {"600 K": -874, "900 K": -636}, "c": {"600 K": -177, "900 K": -379}}, "undoped_conductivity_over_relaxation_time_1e18_per_ohm_m_s": {"600 K": 9.6e-06, "900 K": 0.0018}, "undoped_conductivity_over_relaxation_time_by_axis_1e18_per_ohm_m_s": {"a": {"600 K": 1e-05, "900 K": 0.0021}, "c": {"600 K": 8e-06, "900 K": 0.0014}}, "undoped_carriers_of_each_sign_per_cm3": {"600 K": 160000000000000.0, "900 K": 3.5e+16}, "fermi_level_below_the_valence_band_top_eV": {"300 K": [-0.09, -0.03, 0.05, 0.16], "600 K": [-0.26, -0.14, -0.02, 0.13], "900 K": [-0.47, -0.29, -0.11, 0.09]}, "conductivity_mass_in_electron_masses": {"300 K": [1.0, 1.1, 1.3, 2.5], "600 K": [1.8, 1.9, 2.0, 2.9], "900 K": [2.7, 2.8, 2.8, 3.5]}, "seebeck_mass_in_electron_masses": {"300 K": [1.1, 1.1, 1.4, 2.7], "600 K": [1.8, 1.9, 2.0, 2.7], "900 K": [2.3, 2.3, 2.3, 2.5]}, "highest_power_factor_over_relaxation_time_1e10_W_per_m_K2_s": {"300 K": 6.8, "600 K": 18, "900 K": 24}, "doping_at_that_power_factor_per_cm3": {"300 K": 1e+21, "600 K": 1e+21, "900 K": 1e+21}, "seebeck_coefficient_at_that_power_factor_microvolt_per_K": {"300 K": 78, "600 K": 136, "900 K": 174}, "with_a_coefficient_of_at_least_100_microvolt_per_K": {"highest_power_factor_over_relaxation_time_1e10_W_per_m_K2_s": {"300 K": 5.9}, "doping_at_that_power_factor_per_cm3": {"300 K": 4e+20}, "seebeck_coefficient_at_that_power_factor_microvolt_per_K": {"300 K": 101}}, "gap_of_these_bands_eV": 1.41}, "structure": {"cell": {"a": 5.167, "c": 8.324}, "sites": [["Ba", "1a", 0, 0, 0], ["Ca", "2d", "1/3", "2/3", 0.3628], ["Sb", "2d", "1/3", "2/3", 0.7496]], "relaxed_in": "r²SCAN+rVV10", "starting_structure": "a calculated one, made by putting other elements into a structure from the Materials Project or the Crystallography Open Database and relaxing it with the learned potential PET-OMat"}, "ground_state": {"method": "r²SCAN+rVV10", "program": "dft", "energy_above_hull_meV_per_atom": 0, "magnetic_order": "none"}, "notes_on_the_results": {"notes": ["The undoped crystal's own electrons and holes change the coefficient by 10 μV/K or more up to 10¹⁸ per cm³ at 900 K, and the second set's often at heavier doping and lower temperature too. Those values hang on the gap, and on giving electrons and holes the same relaxation time. r²SCAN usually makes a gap too narrow. HSE06 gives these bands a gap of 1.62 eV.", "The bands have a gap of 1.41 eV, against a gap of 1.51 eV without spin–orbit coupling.", "Within 0.3 eV of their top, the valence bands have maxima at Γ (one valley), at A (one valley, 0.11 eV lower) and at a point near k = (0, 0, 0.15) (2 valleys, 0.18 eV lower). Here k is in the reciprocal axes of the conventional cell. Valleys with a barrier of under 15 meV between them count as one. Where two bands cross, the interpolation can make the crossing look like a valley.", "The sums count the calculated bands' states within 1.2 eV of the band edges, with BoltzTraP2's limit on the Fermi function's argument (fd._FD_XMAX) set to 60. For the second set, our script finds the mean squared velocity at each energy in bins of 0.005 meV, on up to eight randomly shifted k-meshes.", "BoltzTraP2 interpolated the bands from 464 k-points that symmetry leaves distinct, and misses further points near the edges by about 1 meV. The crystal's lattice planes lie up to 8.3 Å apart, so each k-point near a band edge was put on a line of 12 across the zone, at right angles to those planes. As a check, the sums were repeated with lines of half as many, and with a Fourier series that is smoother from one line to the next, each time with other random shifts. That changes the given tables of Seebeck coefficients and conductivities by 1% or less, with a coefficient's size taken as at least 86 μV/K and at most 500.", "The undoped values hang on the gap, and the coefficient above all on the assumption that electrons and holes have the same relaxation time. At 600 and 900 K they hold only for a perfect crystal, since a real one's defects can outnumber so few carriers. At 300 K so few carriers cross the gap that they aren't given.", "The highest power factor is sought among the dopings of 10¹⁷ to 10²¹ per cm³ that give the coefficient the carriers' own sign, and leave the Fermi level within 0.5 eV of the gap. At 300, 600 and 900 K it is still rising at one of those limits. At 300 K its coefficient is under 100 μV/K in size, so the carriers' own conduction of heat would leave a poor thermoelectric."]}, "run_times": {"this_property": ["r²SCAN single point, 2 runs (5 atoms): 10 s (243 k-points) and 11 s (75 k-points) on 4 vCPUs (AMD EPYC).", "r²SCAN single point with band energies, 2 runs (5 atoms, 75 k-points): 8 s (bands at 11 k-points) and 12 s (bands at 64 k-points) on 4 vCPUs (AMD EPYC).", "r²SCAN+SOC single point with band energies, 3 runs (5 atoms, 75 k-points): from 7 s (bands at 41 k-points) to 13 s (bands at 125 k-points) on 16 vCPUs (AMD EPYC), summing to 29 s.", "r²SCAN+SOC single point with band energies, 2 runs (5 atoms, 75 k-points): 2.1 min (bands at 157 k-points) and 2.2 min (bands at 156 k-points) on 4 vCPUs (Intel Xeon).", "BoltzTraP2, band interpolation and Boltzmann transport, 3 runs (5 atoms, 8 bands): from 13 s to 15 s (both of those: 464 irreducible k-points) on 4 vCPUs (AMD EPYC), summing to 42 s.", "BoltzTraP2, band interpolation and search for valleys (5 atoms, 8 bands, 157 irreducible k-points): 2 s on 4 vCPUs (Intel Xeon).", "Together these used 31 vCPU-minutes."]}}